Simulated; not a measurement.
{"title": "A matched pair for the selective deposition of Mo: Mo(C₆H₆)₂, with Hacac as the inhibitor, on TiN(100) and on Al₂O₃", "precursor": "Mo(C₆H₆)₂ [bis(benzene)molybdenum]", "inhibitor": "Hacac [acetylacetone (enol)]", "co-reactant": "H₂ [hydrogen]", "series": ["Selective deposition: each precursor, after Hacac [acetylacetone (enol)], on two surfaces. The first is bare TiN(100), and the second is amorphous Al₂O₃ with 7.2 OH per nm²", "Selective deposition: Mo(C₆H₆)₂ [bis(benzene)molybdenum], after each inhibitor, on two surfaces. The first is bare TiN(100), and the second is amorphous Al₂O₃ with 7.2 OH per nm²"], "method": "Plane-wave PAW DFT, on periodic slabs. Learned potentials quenched any glass and proposed the poses and paths, and r²SCAN+rVV10 refined the lowest, so it gives the structures, bond lengths and charges. The other functionals' energies are single points on those structures, with hybrids only where the slab has a gap. A lower pose or path may exist, and only a few sorts of first reaction were searched. On a layer those were up to three sorts at what is left of the surface, and one attack on the inhibitor.", "known_errors": "Such calculations failed our test of whether they predict a measured selectivity. A kinetic rule, which we fixed beforehand, turned their energies into a call of growth on one surface, on the other, or with no selectivity. It was right for 22 of 50 published cases (44%), where always saying “no selectivity” is right for 25. Of the 25 selective cases it got 6 and had 3 backwards, and it called 9 of the other 25 selective. Where all the functionals agreed it was right for 19 of 38. On 24 further cases it got 11, as does that same guess. This tests the slabs, the energies and that rule together, and says nothing of any one energy's accuracy. The simpler comparisons of rates that are given here weren't tested themselves, and neither they nor the methods' agreement should be read as a forecast of whether or where a film grows. Each surface is one small, ideal patch, which is taken to stay as it is. A rate is that of the most reactive site that was found, however scarce, so a face with few such sites can seem as reactive as one with many. Steps, grain boundaries, dirt, later reactions, the precursor's decomposition in the gas and the growth of nuclei are left out, so a ratio of first steps' rates isn't a film's selectivity. This method's transition states missed our check against measurements: r²SCAN+rVV10 put 18 of 19, mostly of small molecules on silicon and metals, lower against the gas than experiments do, and was off by 0.38 eV on average (76% of their mean size, or 3.7 decades in a rate at 250 °C), and rev-vdW-DF2 by 0.30 eV (59%). A second check judged r²SCAN+rVV10's mean errors by pass marks that we fixed beforehand. Its measurements are mostly of small molecules, and its desorptions mostly of weakly bound ones, near 200 K. The 55 free-energy barriers to desorption from metals were 22% off, mostly too high, which passes, but is no better than guessing one value for all (rev-vdW-DF2 was 30% off, mostly too low, and misses). Without Au and Ag r²SCAN+rVV10's error is 32%, which would miss. The 31 on bare oxides and graphite were 18% off, which passes (rev-vdW-DF2 was 29% off, and misses). The 20 prefactors of desorption were 1.5 decades off, mostly too high, which only just passes, but is no better than guessing one value for all. The 16 free-energy barriers to a first reaction on metals were 26% off, mostly too low, which misses (rev-vdW-DF2 was 26% off, mostly too low, and misses). The 14 free-energy barriers to a layer's decomposition on metals were 51% off, mostly too high, which misses, and is no better than guessing one value for all (rev-vdW-DF2 was 50% off, and misses). The worst was four times too high, in a perfect layer that left its fragments no free site, and 3 more layers gave no value. The 10 chances that a precursor reacts at a collision were 4.2 decades off, too high in 8, which misses, and is no better than guessing one value for all (rev-vdW-DF2 was 4.0 decades off, too high in 8, and misses). About half of those references are our estimates from the dose that saturates a face, whereas the calculation is for its best site. The 12 chances that H₂ or CH₄ reacts at a collision with a metal were 1.6 decades off, too high in 12, which passes (rev-vdW-DF2 was 1.0 decades off, too high in 10, and passes). The 43 full layers' densities were 27% off, which misses. On metals the outcome was right for 42 of 43 molecules that react on heating, and 18 of 27 that leave whole, which misses. Another 5 of its slowest cases hadn't ended. No rate was checked for a precursor of Mo, Ru or Hf, on a native oxide, or for any precursor on a layer. The Al₂O₃ slab isn't in its lowest form. The values here count from the slab as it was prepared, unless they say otherwise.", "definitions": "Energies are electronic ones, in eV, with no zero-point term. A binding energy, a top and a reaction energy count from the surface and the molecule apart, and are negative where they lie lower. A reaction's top is its highest saddle, or what stands in for one, and its products may lie higher still. Its barrier is that top above the whole molecule's bound state, as it's given. No barrier was searched between that state and the gas or a path's start, so the desorption barrier is taken as the binding's size. A reaction's values are those of the site where its path was followed, and its product may lie lower at another. A table of the fastest reaction's rates takes each method's own fastest at each temperature. But on a layer each reaction's way in from the gas was followed too, and gives the top where it's the harder step. A layer's loss counts from the intact layer, with any co-reactant apart. It's that of one of the better-held molecules, so a weaker one may go sooner, and the last ones later. A method that has no value for it is given r²SCAN+rVV10's in the fates. Those and the uptakes are a freshly dosed layer's, before any co-reactant. A star marks what is bound to the surface, and ·H a molecule or ligand that has taken up a hydrogen.", "rates": {"about": "Rates are by transition-state theory, from each named method's energies on r²SCAN+rVV10's structures, with a value for each temperature. The spread is the range of the methods' logarithms. rev-vdW-DF2 and optB88-vdW are close kin, so their agreement shows little. Gases are ideal, with their translation, rigid rotation, symmetry number and spin. Calculated vibrations are r²SCAN+rVV10's harmonic ones, of the whole molecule and of the surface's light atoms that it engages. A small imaginary one counts as real, and any under 50 cm⁻¹ is raised to that. Estimated vibrations come from a rule of ours, which turns a gas's rigid motions into soft vibrations and is fitted to calculated ones, so their prefactors are only typical ones. On 919 calculated states, most of them outside that fit, it misses the free energy's thermal part by 12% on average (about 13-fold in a rate at 280 °C), and by far more with bulky ligands, so it's shifted to match a like calculated state where there is one. For a bulky precursor that is bonded or reacting on an insulator's layer, that shift instead comes from fits of ours to how tightly its structure is held, made on about 4,000 calculated states. With each face left out in turn, they miss those states' thermal part by 5% on average (about threefold in a rate at 250 °C). They're less sure in the most crowded states, and at a top that is no saddle. On a conductor's layer the same fits are used, and are less sure, since they were made on insulators. They're corrected there by half of their mean miss on the clean face, for that precursor or else for others. Every site is taken to cover 0.2 nm², to match the calculated one, to ignore its neighbours and to trap each molecule that strikes it while it's empty. Desorption follows from that by detailed balance. “At once” marks a constant over kT/h, about 10¹³ s⁻¹, where this theory fails and no spread is given. A reaction's rate is how fast an unreacted site is converted for good, if that were its only reaction. A product can fall back until its by-product leaves, or until a further step uses it up, which is assumed to take a second. Only the time that a site spends unreacted is counted, so a rate can exceed that step's. A layer's group that leaves as a molecule counts as lost only once it's in the gas. An H atom that splits off an arriving molecule on a metal is assumed not to return. The rate includes the wait for a molecule, so it can't exceed the collisions, and methods that all reach that limit may still differ on the barrier. Tunnelling, other conformers and a weakly bound molecule's free gliding are left out, so the spread isn't the whole error. These are single steps on an ideal face, and not rates of growth.", "celsius": [150, 250, 350], "pressures_Pa": {"precursor": 10, "inhibitor": 100, "co-reactant": 100}}, "surfaces": {"TiN(100)": {"is": "bare TiN(100)", "work_function_eV": {"r²SCAN+rVV10": 2.79}}, "Al₂O₃": {"is": "amorphous Al₂O₃ with 7.2 OH per nm²", "note": "This is one patch of 1.1 nm² of one glass, whose sites differ from each other and from other patches'.", "slab's_band_edges_from_the_vacuum_eV": {"r²SCAN+rVV10": {"highest_filled": -6.72, "lowest_empty": -2.14}, "HSE06-D3(BJ)": {"highest_filled": -7.6, "lowest_empty": -1.92}}}}, "precursor_on_the_clean_surfaces": {"TiN(100)": {"cell": "1.16 nm², 104 atoms before the gas, 3×3 k-points and 510 eV", "whole_molecule": {"held_by": "no bond or hydrogen bond, going by distances", "shortest_distances_Å": {"its C to the face's Ti": 3.1}, "bader_charge_of_the_bound_molecule_e": -0.06, "binding_energy_eV": {"rev-vdW-DF2": -0.72, "optB88-vdW": -0.88}, "vibrations": "calculated", "desorption": {"log10_prefactor_per_second_at_250_C": 16.1, "log10_rate_constant_per_second": {"r²SCAN+rVV10": [6.4, 8.3, 9.5], "rev-vdW-DF2": [8.7, 10.1, 11.0], "optB88-vdW": [8.5, 9.7]}}}, "fastest_reaction_by_r²SCAN+rVV10_at_250_C": {"equation": "Mo(C₆H₆)₂ → C₁₂H₁₁Mo* + H*, by C–H scission, on the face's metal atoms", "doubts": ["Some of these results are doubtful; see the notes after them."], "sort": "scission of one of its C–H bonds on the face's metal atoms", "lengths_at_its_top_Å": {"C–H, parting": 1.66}, "bader_charge_of_the_gas's_atoms_at_its_end_e": -0.66, "reaction_energy_eV": {"r²SCAN+rVV10": -2.59, "rev-vdW-DF2": -2.24, "optB88-vdW": -2.53, "spread": "0.35 eV (14%)"}, "vibrations": "calculated", "log10_prefactor_per_second_at_250_C": 12.4, "notes_on_the_results": {"doubts": ["Its reaction energy is that of a lower form of the product, to which no way was calculated."]}}, "other_reactions": [{"equation": "Mo(C₆H₆)₂ → C₁₂H₁₁Mo* + H*, by C–H scission, with the H going to the face's N", "r²SCAN+rVV10": {"reaction_energy_eV": -0.06}, "notes_on_the_results": {"doubts": ["At 250 °C its product mostly falls back."]}}]}, "Al₂O₃": {"cell": "1.11 nm², 111 atoms before the gas, 1×1 k-points and 540 eV", "whole_molecule": {"held_by": "no bond or hydrogen bond, going by distances", "shortest_distances_Å": {"its Mo to the face's H": 2.88}, "bader_charge_of_the_bound_molecule_e": 0.03, "binding_energy_eV": {"r²SCAN+rVV10": -0.92, "rev-vdW-DF2": -0.8, "optB88-vdW": -1.04, "HSE06-D3(BJ)": -1.03, "ωB97M-V": -1.0, "spread": "0.24 eV (26%)"}, "vibrations": "calculated", "desorption": {"log10_prefactor_per_second_at_250_C": 16.5, "log10_rate_constant_per_second": {"r²SCAN+rVV10": [7.0, 8.8, 10.0], "rev-vdW-DF2": [8.4, 9.9, 11.0], "optB88-vdW": [5.5, 7.6, 9.0], "HSE06-D3(BJ)": [5.6, 7.7, 9.1], "ωB97M-V": [6.0, 8.0, 9.4], "spread": [2.9, 2.3, 2.0]}}}, "fastest_reaction_by_r²SCAN+rVV10_at_250_C": {"equation": "Mo(C₆H₆)₂ → Mo(C₆H₆)* + C₆H₆", "doubts": ["Some of these results are doubtful; see the notes after them."], "sort": "loss of its C₆H₆ to the gas", "lengths_at_its_top_Å": {"Mo–C, parting": 4.2, "Mo–O, forming": 2.78}, "vibrations": "calculated", "log10_prefactor_per_second_at_250_C": 13.5, "notes_on_the_results": {"doubts": ["Its saddle is that of one stage of the reaction, and wasn't joined to the reactants and the product, so a higher one may lie on the way."]}}}}, "inhibitor_on_the_clean_surfaces": {"TiN(100)": {"cell": "1.16 nm², 104 atoms before the gas, 3×3 k-points and 540 eV", "whole_molecule": {"held_by": "2 bonds between its O and the face's Ti and 1 bond between its C and the face's Ti", "shortest_distances_Å": {"its O to the face's Ti": 1.99, "its C to the face's Ti": 2.27}, "its_most_stretched_bond": "C–O, by 14%", "bader_charge_of_the_bound_molecule_e": -1.17, "binding_energy_eV": {"r²SCAN+rVV10": -2.19, "rev-vdW-DF2": -1.7, "optB88-vdW": -1.95, "spread": "0.49 eV (22%)"}, "vibrations": "calculated", "desorption": {"log10_prefactor_per_second_at_250_C": 19.9, "log10_rate_constant_per_second": {"r²SCAN+rVV10": [-0.6, 2.7], "rev-vdW-DF2": [0.3, 4.1, 6.6], "optB88-vdW": [-2.6, 1.8]}}}, "fastest_reaction_by_r²SCAN+rVV10_at_250_C": {"equation": "Hacac → acac* + H*, by O–H scission, with the H going to the face's N", "doubts": ["Some of these results are doubtful; see the notes after them."], "sort": "scission of its O–H bond at the face's N", "lengths_at_its_top_Å": {"O–H, parting": 1.14, "H–N, forming": 1.37}, "bader_charge_of_the_gas's_atoms_at_its_end_e": -0.5, "vibrations": "calculated", "log10_prefactor_per_second_at_250_C": 14.4, "notes_on_the_results": {"doubts": ["By r²SCAN+rVV10 at 250 °C its H could return within a second, so its rate holds only if that H is carried off."]}}, "other_reactions": [{"equation": "Hacac → C₅H₇O₂* + H*, by C–H scission, with the H going to the face's N", "notes_on_the_results": {"doubts": ["At 250 °C its product mostly falls back."]}}]}, "Al₂O₃": {"cell": "1.11 nm², 111 atoms before the gas, 1×1 k-points and 540 eV", "whole_molecule": {"held_by": "1 bond between its O and the face's Al and 1 hydrogen bond between its O and the face's H", "shortest_distances_Å": {"its O to the face's Al": 1.96, "its O to the face's H": 1.96}, "bader_charge_of_the_bound_molecule_e": -0.01, "binding_energy_eV": {"r²SCAN+rVV10": -1.44, "rev-vdW-DF2": -1.28, "optB88-vdW": -1.52, "HSE06-D3(BJ)": -1.39, "ωB97M-V": -1.5, "spread": "0.24 eV (17%)"}, "vibrations": "calculated", "desorption": {"log10_prefactor_per_second_at_250_C": 18.9, "log10_rate_constant_per_second": {"r²SCAN+rVV10": [3.1, 6.1], "rev-vdW-DF2": [5.0, 7.7, 9.5], "optB88-vdW": [2.1, 7.5], "HSE06-D3(BJ)": [3.7, 6.6, 8.5], "ωB97M-V": [2.4, 5.6, 7.7]}}}, "fastest_reaction_by_r²SCAN+rVV10_at_250_C": {"equation": "OH* + Hacac → acac* + H₂O", "sort": "condensation of its O–H with the face's O–H group", "lengths_at_its_top_Å": {"O–H, parting": 1.65, "H–O, forming": 0.99, "Al–O, forming": 2.44}, "reaction_energy_with_the_by_product_in_the_gas_eV": {"r²SCAN+rVV10": -0.27, "rev-vdW-DF2": -0.13, "optB88-vdW": -0.3, "HSE06-D3(BJ)": -0.29, "ωB97M-V": -0.36, "spread": "0.23 eV (85%)"}, "the_same_with_the_product_settled_to_a_lower_form_which_the_rates_do_not_use_eV": {"r²SCAN+rVV10": -0.67, "rev-vdW-DF2": -0.56, "optB88-vdW": -0.74, "HSE06-D3(BJ)": -0.71, "ωB97M-V": -0.78, "spread": "0.22 eV (33%)"}, "desorption_barrier_of_the_by_product_eV": {"rev-vdW-DF2": 0.77, "optB88-vdW": 0.84, "HSE06-D3(BJ)": 0.76, "ωB97M-V": 0.88}, "vibrations": "calculated", "log10_prefactor_per_second_at_250_C": 13.1}, "other_reactions": [{"equation": "Hacac → acac* + H*, by O–H scission", "doubts": ["Some of these results are doubtful; see the notes after them."], "notes_on_the_results": {"doubts": ["At 250 °C its product mostly falls back.", "Another proposed path, which might be lower, came to nothing in DFT.", "Its reaction energy is that of a lower form of the product, to which no way was calculated."]}}]}}, "inhibitor_layers": {"TiN(100)": {"form": "a layer of C₅H₇O₂ from Hacac, held by O–Ti bonds (Hacac → C₅H₇O₂* + ½ H₂)", "doubts": ["Some of these results are doubtful; see the notes after them."], "molecules_in_the_cell": 6, "molecules_per_nm2": 3.4, "height_Å": 5.0, "bonds_to_the_face": {"O–Ti": {"for_each_molecule": 2.0, "mean_Å": 1.98}}, "share_of_the_face_hidden_from_above": 0.95, "widest_opening_from_above_Å": 0.7, "widest_opening_with_one_missing_Å": 2.2, "energy_of_adding_the_first_eV": {"r²SCAN+rVV10": -2.22, "rev-vdW-DF2": -1.87, "optB88-vdW": -2.12, "spread": "0.35 eV (16%)"}, "loss_by_H₂": {"equation": "C₅H₇O₂* + H₂ → Hacac + H*", "note": "In r²SCAN+rVV10 its top is crossed far faster than this, and the rate is set by the escape of what leaves.", "reaction_energy_with_the_by_product_adsorbed_eV": {"r²SCAN+rVV10": 0.97, "rev-vdW-DF2": 1.17, "optB88-vdW": 1.17, "spread": "0.20 eV (21%)"}, "reaction_energy_with_the_by_product_in_the_gas_eV": {"r²SCAN+rVV10": 2.23, "rev-vdW-DF2": 1.91, "optB88-vdW": 2.25, "spread": "0.34 eV (15%)"}, "vibrations": "calculated", "log10_rate_per_molecule_per_second": {"r²SCAN+rVV10": [-16.7, -11.6, -8.1], "rev-vdW-DF2": [-12.9, -9.2, -7.2], "optB88-vdW": [-16.9, -11.8, -8.3], "spread": [4.0, 2.6, 1.1]}}, "notes_on_the_results": {"doubts": ["The program warned of the cell with 3 molecules (density in vacuum).", "The program warned of the cell with 4 molecules (density in vacuum).", "The program warned of the cell with 5 molecules (density in vacuum).", "The program warned of the cell with 7 molecules (density in vacuum).", "The program warned of the layer with a hole (density in vacuum)."]}}, "Al₂O₃": {"form": "a layer of C₅H₇O₂ from Hacac, held by O–Al bonds, in place of some of the face's OH (Hacac + OH* → C₅H₇O₂* + H₂O)", "molecules_in_the_cell": 4, "molecules_per_nm2": 3.6, "height_Å": 4.0, "bonds_to_the_face": {"O–Al": {"for_each_molecule": 2.0, "mean_Å": 1.92}}, "hydrogen_bonds": {"the face's O–H to its O": {"for_each_molecule": 0.5, "mean_Å": 2.01}}, "share_of_the_face_hidden_from_above": 0.92, "widest_opening_from_above_Å": 2.2, "widest_opening_with_one_missing_Å": 2.4, "face's_protons_left_in_the_cell": {"O–H": 4}, "energy_of_adding_the_first_eV": {"r²SCAN+rVV10": -0.67, "rev-vdW-DF2": -0.56, "optB88-vdW": -0.74, "HSE06-D3(BJ)": -0.71, "ωB97M-V": -0.78, "spread": "0.22 eV (33%)"}, "loss_by_heat": {"equation": "C₅H₇O₂* + H* → Hacac", "doubts": ["Some of these results are doubtful; see the notes after them."], "reaction_energy_with_the_by_product_in_the_gas_eV": {"r²SCAN+rVV10": 1.17, "rev-vdW-DF2": 1.03, "optB88-vdW": 1.34, "HSE06-D3(BJ)": 0.94, "ωB97M-V": 1.32, "spread": "0.40 eV (34%)"}, "vibrations": "calculated", "log10_rate_per_molecule_per_second": {"r²SCAN+rVV10": [1.0, 3.4, 5.0], "rev-vdW-DF2": [0.4, 2.9, 4.6], "optB88-vdW": [0.4, 2.8, 4.5], "HSE06-D3(BJ)": [1.9, 4.0, 5.5], "ωB97M-V": [0.4, 2.9, 4.5], "spread": [1.5, 1.2, 1.0]}, "notes_on_the_results": {"doubts": ["The layer is crowded, in that its weakest molecule gains 0.7 eV less than a lone one in r²SCAN+rVV10. Any one molecule's loss can relieve that, so a fast loss may only thin the layer."]}}, "loss_by_H₂": {"equation": "C₅H₇O₂* + H₂ → Hacac + H*", "doubts": ["Some of these results are doubtful; see the notes after them."], "reaction_energy_with_the_by_product_in_the_gas_eV": {"r²SCAN+rVV10": 2.18, "rev-vdW-DF2": 1.85, "optB88-vdW": 2.22, "ωB97M-V": 2.35}, "vibrations": "calculated", "log10_rate_per_molecule_per_second": {"r²SCAN+rVV10": [-17.4, -13.4, -10.6], "rev-vdW-DF2": [-17.2, -13.2, -10.5], "optB88-vdW": [-17.5, -13.5, -10.7], "HSE06-D3(BJ)": [-12.9, -10.2], "ωB97M-V": [-17.7, -13.3, -10.6]}, "notes_on_the_results": {"doubts": ["The layer is crowded, in that its weakest molecule gains 0.7 eV less than a lone one in r²SCAN+rVV10. Any one molecule's loss can relieve that, so a fast loss may only thin the layer."]}}}}, "precursor_on_a_full_layer": {"TiN(100)": {"cell": "1.78 nm², with 244 atoms in the slab and its layer, 2×2 k-points and a cutoff of 540 eV", "not_searched": ["The clean face's reaction Mo(C₆H₆)₂ → C₁₂H₁₁Mo* + H*, by C–H scission, with the H going to the face's N wasn't searched here."], "whole_molecule": {"held_by": "no bond or hydrogen bond, going by distances", "shortest_distances_Å": {"its H to an inhibitor's H": 2.2}, "height_of_its_Mo_above_the_undisturbed_layer's_highest_heavy_atom_Å": 3.7, "bader_charge_of_the_bound_molecule_e": 0.0, "binding_energy_eV": {"r²SCAN+rVV10": -0.6, "rev-vdW-DF2": -0.52, "optB88-vdW": -0.74, "spread": "0.22 eV (37%)"}, "vibrations": "estimated", "desorption": {"log10_prefactor_per_second_at_250_C": 16.4, "log10_rate_constant_per_second": {"r²SCAN+rVV10": [10.6, 11.7, 12.5], "rev-vdW-DF2": [11.6, 12.6, "at once"], "optB88-vdW": [9.0, 10.4, 11.4], "spread": [2.6, 2.2, null]}}}, "fastest_reaction_by_r²SCAN+rVV10_at_250_C": {"equation": "[C₅H₇O₂]* + Mo(C₆H₆)₂ → [C₅H₇O₂]Mo(C₆H₆)* + C₆H₆, where the inhibitor's group is in square brackets", "doubts": ["Its way in between the inhibitors wasn't followed all the way from the gas, and may have a higher point.", "Some of these results are doubtful; see the notes after them."], "sort": "an attack at a lone pair of the inhibitor's O", "lengths_at_its_top_Å": {"Mo–C, parting": 3.21, "Mo–O, forming": 2.22}, "reaction_energy_with_the_by_product_in_the_gas_eV": {"r²SCAN+rVV10": 1.26, "rev-vdW-DF2": 1.34, "optB88-vdW": 1.17, "spread": "0.17 eV (13%)"}, "desorption_barrier_of_the_by_product_eV": {"r²SCAN+rVV10": 0.35, "rev-vdW-DF2": 0.32, "optB88-vdW": 0.46, "spread": "0.14 eV (40%)"}, "vibrations": "estimated", "log10_prefactor_per_second_at_250_C": 11.2, "notes_on_the_results": {"doubts": ["Its saddle wasn't followed down to the reactants and the products."]}}}, "Al₂O₃": {"note": "These take the layer as given, though r²SCAN+rVV10 doesn't show it to stay at 150 or 250 or 350 °C.", "cell": "1.11 nm², with 159 atoms in the slab and its layer, 1×1 k-points and a cutoff of 540 eV", "whole_molecule": {"held_by": "no bond or hydrogen bond, going by distances", "shortest_distances_Å": {"its C to an inhibitor's H": 2.62}, "height_of_its_Mo_above_the_undisturbed_layer's_highest_heavy_atom_Å": 2.6, "bader_charge_of_the_bound_molecule_e": 0.0, "binding_energy_eV": {"r²SCAN+rVV10": -0.68, "rev-vdW-DF2": -0.58, "optB88-vdW": -0.81, "HSE06-D3(BJ)": -0.7, "spread": "0.23 eV (34%)"}, "vibrations": "estimated", "desorption": {"log10_prefactor_per_second_at_250_C": 16.4, "log10_rate_constant_per_second": {"r²SCAN+rVV10": [9.7, 11.0, 11.9], "rev-vdW-DF2": [10.8, 11.9, 12.6], "optB88-vdW": [8.1, 9.7, 10.7], "HSE06-D3(BJ)": [9.4, 10.7, 11.6], "spread": [2.7, 2.2, 1.9]}}}}}, "precursor_on_a_layer_with_one_molecule_missing": {"TiN(100)": {"cell": "1.78 nm², with 230 atoms in the slab and its layer, 2×2 k-points and a cutoff of 540 eV", "not_searched": ["The clean face's reaction Mo(C₆H₆)₂ → C₁₂H₁₁Mo* + H*, by C–H scission, with the H going to the face's N wasn't searched here."], "whole_molecule": {"held_by": "no bond or hydrogen bond, going by distances", "shortest_distances_Å": {"its H to an inhibitor's H": 2.24}, "height_of_its_Mo_above_the_undisturbed_layer's_highest_heavy_atom_Å": 3.4, "bader_charge_of_the_bound_molecule_e": 0.0, "binding_energy_eV": {"r²SCAN+rVV10": -0.53, "rev-vdW-DF2": -0.44, "optB88-vdW": -0.65, "spread": "0.21 eV (40%)"}, "vibrations": "estimated", "desorption": {"log10_prefactor_per_second_at_250_C": 16.4, "log10_rate_constant_per_second": {"r²SCAN+rVV10": [11.5, 12.4, 13.1], "rev-vdW-DF2": [12.5, "at once", "at once"], "optB88-vdW": [10.1, 11.3, 12.1], "spread": [2.4, null, null]}}}}}, "comparison": {"about": "These are calculated steps on ideal slabs, and no forecast of whether or where a film grows, even where the methods agree. A rule that we built on such steps called 22 of 50 published cases of selective deposition rightly (44%), where always saying “no selectivity” gets 25. What follows comes from the same states as the rates above. The precursor's uptake is how often an empty site gains it for at least a second. Where the bound molecule stays that long, every collision is assumed to count, less any that a calculated saddle before that state turns back. Otherwise it's the collisions times the chance of its likeliest reaction that leaves its central atom there. It has a range where a product can fall back or carry that atom off, or where the whole molecule, if it ignored its neighbours, would fill most sites but leaves within a second, as the further step that uses that state up takes a second or no time. Where r²SCAN+rVV10 has a by-product leave within that second, its calculated exit is the further step, and gives no range. By our own criterion the inhibitor stays where a lone molecule takes the layer's form within 100 s at 100 Pa, and then can't return to the gas within a second. A form that loses an H to a metal, or an acidic one to a bare metallic nitride's N or a metal's adsorbed O (whose hop to the metal is assumed), stays instead unless it's over 0.2 eV uphill in free energy, with that H adsorbed or gone as H₂ at 0.1 Pa, and always where we lack the H's energy. The layer is then taken to be complete, unless heat removes one of its molecules, or takes one over the top of a scission on a metal (other than a β hydrogen's), within a second, which may only thin it, and the precursor then has no rate. Nor has it where a form that wouldn't last crosses such a top, or loses one of two fragments other than H, sooner than it returns to the gas. Otherwise, where no form stays the surface is taken to be clean, though a few molecules may still break there, and where only another form does, whose layer wasn't calculated, the precursor has no rate. A layer is full by our own cut-off on what a further molecule gains, and a missing molecule's site is as it was before the inhibitor came. Further bonds, cross-links and reactions of a molecule's leftover ligands are left out, and only a few sorts of loss were searched. A form that has given off a by-product is assumed not to return, though on a hydroxylated oxide it might, by taking a neighbouring OH's proton.", "the_inhibitor's_fate": {"TiN(100)": {"note": "These leave out its decomposition, which has no calculated rate.", "r²SCAN+rVV10": ["stays unless it decomposes", "stays unless it decomposes", "stays unless it decomposes"], "rev-vdW-DF2": ["stays unless it decomposes", "stays unless it decomposes", "stays unless it decomposes"], "optB88-vdW": ["stays unless it decomposes", "stays unless it decomposes", "stays unless it decomposes"]}, "Al₂O₃": {"r²SCAN+rVV10": ["thins or decomposes", "thins or decomposes", "thins or decomposes"], "rev-vdW-DF2": ["thins or decomposes", "thins or decomposes", "thins or decomposes"], "optB88-vdW": ["thins or decomposes", "thins or decomposes", "thins or decomposes"], "HSE06-D3(BJ)": ["thins or decomposes", "thins or decomposes", "thins or decomposes"], "ωB97M-V": ["thins or decomposes", "thins or decomposes", "thins or decomposes"]}}, "log10_of_the_precursor's_uptake_on_TiN(100)_over_that_on_Al₂O₃": {"without the inhibitor": {"rev-vdW-DF2": [7.4], "optB88-vdW": [4.1, 3.1, 2.5]}}, "at_250_C": {"the inhibitor": "By r²SCAN+rVV10, on TiN(100) the inhibitor stays unless it decomposes, and on Al₂O₃ it thins or decomposes. On TiN(100) the layer's form lasts only if the H that it loses is carried off. On TiN(100) no rate is given for the layer's loss by heat. On Al₂O₃ heat removes a better-held molecule of the layer in about 10^-3 s (C₅H₇O₂* + H* → Hacac, +1.2 eV), which may only thin it, as it's crowded. What that leaves can differ from the calculated gap.", "without the inhibitor": "By r²SCAN+rVV10, on TiN(100) the precursor is taken up by reacting (Mo(C₆H₆)₂ → C₁₂H₁₁Mo* + H*, by C–H scission, on the face's metal atoms), at about 10^-2 s⁻¹. On Al₂O₃ the precursor is taken up by reacting (Mo(C₆H₆)₂ → Mo(C₆H₆)* + C₆H₆), at about 10^-8 s⁻¹. On Al₂O₃ part of that reaction's way has no calculated top, so the rate may be too high. On Al₂O₃ that reaction may have an easier way than the one that is given, so the rate may be too low. Its calculated uptake is at least tenfold faster on TiN(100) by all 3 methods."}}, "run_times": {"about": "Measured hours of all the calculations that this pair draws on, most of which other records share. A card is a GPU.", "programs": ["dft", "dft", "PET-MAD-S 1.6.0", "dft-python", "simple-dftd3 1.7"], "r²SCAN+rVV10": {"core_hours": 1919.52, "card_hours": 0.37}, "rev-vdW-DF2": {"core_hours": 153.26}, "optB88-vdW": {"core_hours": 167.23}, "HSE06-D3(BJ)": {"core_hours": 16.85, "card_hours": 0.14}, "ωB97M-V": {"core_hours": 2.44, "card_hours": 0.18}, "searches, and other runs": {"core_hours": 938.67, "card_hours": 0.34}}}